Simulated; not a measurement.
{"formula": "La2FeZnN", "space_group": "P4/mmm", "property": "magnetic ground state among collinear orders", "method": {"name": "r²SCAN", "program": "dft", "known_error": "On metals of V to Ni other than oxides and halides in our tests, it told rightly whether a magnet has a net moment or is an antiferromagnet in 82 of 96, made strong magnets' net moments 14% too large on average, and gave moments to 13 of 22 that have no magnetic order. Its competing phases and elements may have used any of our builds. Put on one zero, their energies agreed within 0.13 meV per atom in nine of ten, but about one magnetic run in fifty ended in another state."}, "notes": ["The moments are spins alone, and a site's is that within a sphere whose radius is about 0.4 of its atom's shortest bond.", "Plain r²SCAN's moments in the antiferromagnetic metals that we tested were about right where the measured ones are large, but 1 to 2 μB too high where those are about 2 μB or less. Plain r²SCAN also gives moments, small or large, to many metals that have no magnetic order.", "r²SCAN puts the magnetic metals Cr, Fe and Co too low in energy beside many of their compounds, so this crystal's energy above the hull may be too high."], "caution": "Some of these results are doubtful; see the notes after them.", "values": {"magnetic_order": "antiferromagnetic", "kind_of_order_is_decided_in_this_method": true, "net_moment_μB_per_formula_unit": 0.0, "site_moments_μB": {"Fe": [2.22, -2.22], "Zn": [0.06, -0.06]}, "list_of_orders": [{"order": "the ground state's order (spins opposed in all of the Fe–Fe pairs at 3.76 Å, none at 5.29 Å and none at 7.48 Å)", "energy_meV_per_magnetic_atom": -231}, {"order": "spins opposed in all of the Fe–Fe pairs at 3.76 Å, 1/4 at 5.29 Å and half at 7.48 Å", "energy_meV_per_magnetic_atom": -209}, {"order": "spins opposed in all of the Fe–Fe pairs at 3.76 Å, half at 5.29 Å and all at 7.48 Å", "energy_meV_per_magnetic_atom": -199}, {"order": "spins opposed in all of the Fe–Fe pairs at 3.76 Å, half at 5.29 Å and half at 7.48 Å", "energy_meV_per_magnetic_atom": -198}, {"order": "parallel spins", "energy_meV_per_magnetic_atom": 0}]}, "structure": {"cell": {"a": 5.317, "c": 3.681}, "sites": [["La", "2e", 0, 0.5, 0.5], ["Fe", "1a", 0, 0, 0], ["Zn", "1c", 0.5, 0.5, 0], ["N", "1b", 0, 0, 0.5]], "relaxed_in": "r²SCAN", "starting_structure": "a calculated one from the Alexandria database"}, "ground_state": {"method": "r²SCAN", "program": "dft", "energy_above_hull_meV_per_atom": 79}, "notes_on_the_results": {"notes": ["By their coarse meshes of k-points, the list's energies can be several meV off.", "Spins are opposed in all of the Fe–Fe pairs at 3.68 Å and in none at 5.32 Å. The spins form alternating (001) layers, 3.7 Å apart. The pairs that N bridges at over 140° are Fe–N–Fe at 3.68 Å (180°), all opposed.", "This is the lowest state found from nine collinear starts. The list's distances and energies, per Fe, are from rougher runs with fewer k-points, on the structure relaxed from parallel spins. With the two compared states relaxed and with the full k-points, this state lies 248 meV per Fe below parallel spins. The list leaves out further states, from −157 up."]}}